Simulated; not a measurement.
{"formula": "CoFe(PO4)2", "space_group": "P1", "property": "magnetic ground state among collinear orders", "method": {"name": "r²SCAN+U (U = 2.3 eV on Co and 2.5 eV on Fe)", "program": "dft", "known_error": "On oxides and halides with a U in our tests, it told rightly whether a magnet has a net moment or is an antiferromagnet in 158 of 184, missed measured ordered moments by 0.3 μB on average, and gave an order to 10 of 11 that really have none. Its competing phases and elements may have used any of our builds. Put on one zero, their energies agreed within 0.13 meV per atom in nine of ten, but about one magnetic run in fifty ended in another state."}, "notes": ["The moments are spins alone, and a site's is that within a sphere whose radius is about 0.4 of its atom's shortest bond.", "A label such as Co2 counts that element's sites, in the structure's order.", "In our tests on oxides, the gap in r²SCAN with a U missed measured ones by 0.5 eV on average, and was about as often too wide as too narrow.", "With a U, an order of the d orbitals can distort a crystal far more than it really does."], "caution": "Some of these results are doubtful; see the notes after them.", "values": {"magnetic_order": "ferrimagnetic", "kind_of_order_is_decided_in_this_method": false, "net_moment_μB_per_formula_unit": 0.33, "magnetisation_T": 0.028, "site_moments_μB": {"Co2": 3.03, "Co1": -3.0, "Co3": -3.05, "Fe3": 3.95, "Fe2": 3.96, "Fe1": -3.96, "O22": -0.03, "O14": -0.03, "O13": -0.08, "O9": -0.08, "O4": -0.08, "O16": 0.08, "O21": 0.08, "O1": 0.08, "O24": -0.09, "O5": -0.1, "O20": -0.11, "O8": 0.08, "O17": 0.08, "O12": 0.08, "O23": 0.04, "O3": 0.03, "O15": -0.04, "O19": -0.04, "O11": -0.04}, "list_of_orders": [{"order": "spins opposed in all of the Co1–Co2 pairs at 2.93 Å, all of the Co3–Fe2 pairs at 2.96 Å, all of the Co2–Fe1 pairs at 2.96 Å and none of the Co1–Fe3 pairs at 4.31 Å", "energy_meV_per_magnetic_atom": -1.8}, {"order": "spins opposed in all of the Co1–Co2 pairs at 2.93 Å, none of the Co3–Fe2 pairs at 2.96 Å, all of the Co2–Fe1 pairs at 2.96 Å and none of the Co1–Fe3 pairs at 4.31 Å", "energy_meV_per_magnetic_atom": -1.7}, {"order": "Co opposed to Fe (spins opposed in none of the Co1–Co2 pairs at 2.93 Å, all of the Co3–Fe2 pairs at 2.96 Å, all of the Co2–Fe1 pairs at 2.96 Å and all of the Co1–Fe3 pairs at 4.31 Å)", "energy_meV_per_magnetic_atom": -0.1}, {"order": "parallel spins", "energy_meV_per_magnetic_atom": 0}, {"order": "the ground state's order (spins opposed in all of the Co1–Co2 pairs at 2.93 Å, all of the Co3–Fe2 pairs at 2.96 Å, all of the Co2–Fe1 pairs at 2.96 Å and all of the Co1–Fe3 pairs at 4.31 Å)", "energy_meV_per_magnetic_atom": 4.3}]}, "structure": {"cell": {"a": 8.273, "b": 8.296, "c": 8.314, "alpha": 62.08, "beta": 62.14, "gamma": 62.23}, "sites": [["Co", "1a", 0, 0, 0], ["Co", "1a", 0.1445, 0.1454, 0.1435], ["Co", "1a", 0.6472, 0.6464, 0.6451], ["Fe", "1a", 0.2916, 0.2913, 0.2899], ["Fe", "1a", 0.5017, 0.5, 0.4994], ["Fe", "1a", 0.7927, 0.7926, 0.7903], ["P", "1a", 0.0988, 0.6943, 0.3942], ["P", "1a", 0.1949, 0.5993, 0.8949], ["P", "1a", 0.3954, 0.0971, 0.6932], ["P", "1a", 0.6006, 0.8968, 0.1934], ["P", "1a", 0.6945, 0.3967, 0.0958], ["P", "1a", 0.8975, 0.1942, 0.5974], ["O", "1a", 0.0413, 0.6431, 0.8173], ["O", "1a", 0.0521, 0.2065, 0.3945], ["O", "1a", 0.0853, 0.8971, 0.2392], ["O", "1a", 0.1424, 0.5382, 0.3208], ["O", "1a", 0.1524, 0.754, 0.9704], ["O", "1a", 0.2059, 0.396, 0.0493], ["O", "1a", 0.2392, 0.0828, 0.8952], ["O", "1a", 0.2544, 0.6526, 0.4684], ["O", "1a", 0.3235, 0.1395, 0.5362], ["O", "1a", 0.3972, 0.0498, 0.2046], ["O", "1a", 0.3991, 0.5854, 0.7412], ["O", "1a", 0.4681, 0.2539, 0.6517], ["O", "1a", 0.5394, 0.3214, 0.1374], ["O", "1a", 0.5511, 0.8948, 0.7075], ["O", "1a", 0.5876, 0.7418, 0.3959], ["O", "1a", 0.6492, 0.8204, 0.038], ["O", "1a", 0.6497, 0.4702, 0.2523], ["O", "1a", 0.7075, 0.5522, 0.8935], ["O", "1a", 0.7428, 0.3975, 0.5833], ["O", "1a", 0.7556, 0.973, 0.1536], ["O", "1a", 0.8204, 0.0403, 0.6405], ["O", "1a", 0.8952, 0.708, 0.5486], ["O", "1a", 0.8979, 0.243, 0.0815], ["O", "1a", 0.9717, 0.1525, 0.7528]], "relaxed_in": "r²SCAN+U (U = 2.3 eV on Co and 2.5 eV on Fe)", "starting_structure": "a calculated one from the Alexandria database"}, "ground_state": {"method": "r²SCAN+U", "program": "dft", "energy_above_hull_meV_per_atom": 68}, "notes_on_the_results": {"notes": ["By their coarse meshes of k-points, the list's energies can be several meV off.", "The crystal's structure is within 0.1 Å of space group R3.", "The crystal's relaxation began in space group R3 with 36 atoms in the primitive cell, and didn't keep that symmetry.", "The magnetic order is undecided, since the runs disagree on how the lowest states rank. One of them has a net moment of 3.7 μB per formula unit, and the values are for another. Spins are opposed in all of the Co1–Co2 pairs at 2.89 Å and in all of the Co3–Fe3 pairs at 2.91 Å.", "This is the lowest state found from 50 collinear starts. The list's distances and energies, per Co or Fe atom, are from rougher runs with fewer k-points, on the structure relaxed from parallel spins. With the two compared states relaxed and with the full k-points, this state lies 31 meV per Co or Fe atom below parallel spins. The order that is lowest in the list has no final run to set against this one, so the pattern of the opposed spins is in doubt. The list leaves out further states, from +0.7 up.", "This order ends lower than in the list, after a relaxation that strains the crystal by up to 2.3% and shifts atoms by up to 0.09 Å.", "The electrons with a U may settle in several states, and this is the lowest that a search found in this cell. The orbitals with a U have less symmetry than the starting structure, and the atoms were free to follow. A run that starts from free atoms' orbitals, with high parallel spins, ends instead in another insulating state. That lies 16 meV per atom above the lowest state that a search of the orbitals finds, with both on a starting guess that a learned potential had relaxed and DFT hadn't."]}}